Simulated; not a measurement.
{"material": "amorphous Ti₀.₇Ge₀.₃O₂ on InGaP₂", "family": "amorphous insulators on silicon, germanium and other cubic channels", "design": {"channel": "InGaP2", "host": "Ti", "guest": "Ge", "share": 0.3, "nitrogen": 0}, "what": "one periodic stack of amorphous Ti₀.₇Ge₀.₃O₂ and InGaP₂(001), with two interfaces", "formula": "Ga24In24Ti32Ge14O104P40", "method": "A stack is periodic, with two abrupt interfaces on InGaP₂(001), and has no native oxide, interlayer, hydrogen or fixed charge. Both of the channel's faces end in Ga and In. The insulator has just enough extra anions to take the electrons of the faces' cut bonds. The channel is an unstrained, ordered cell of eight atoms, and not a random alloy. The insulator was melted and quenched between the faces by the learned potential PET-MAD, with every mass set to 25 u, under restraints that keep the channel whole, its back bonds free of anions, the anions apart and the film unpolarised. Then r²SCAN relaxed it for up to about eight steps at one k-point, with the channel's inner planes held, and lined up the two sides by the potentials at their atoms. The insulator's edges are medians over 6 cells of the glass alone, which PET-MAD quenched and r²SCAN relaxed. They are from PBE0 with 1/ε∞ of exact exchange, in one snapshot of PET-MAD's zero-point and 300 K vibrations. The channel's edges are HSE06's at r²SCAN's lattice, with the valence edge raised as spin–orbit coupling raises r²SCAN's. The code is our DFT code, but for the channel's lattice and spin–orbit shift and the glass's ε∞, which are VASP's.", "check_against_measurements": {"summary": "This method failed its check, against internal photoemission from one group on 12 channels and photoemission from seven groups on silicon. Between channels, a change in the insulator's conduction edge over the channel's valence edge was 0.68 eV off (root mean square), where 0.5 was allowed and predicting no change gives 0.70. A change of insulator was 0.69 eV off for electrons, against 0.64, and 0.87 for holes, against 0.92. Without silica, both were about twice as far off as predicting no change. Against internal photoemission, the conduction edges of insulators other than silica lay 0.5 eV too low on silicon, on average, and 0.5 eV too high on germanium. Barriers for holes were 0.7 eV too high on average, and Al₂O₃'s and HfO₂'s on silicon 0.9 to 2.3 eV too high. Nine of the alloy channels weren't compared, SiGe among them. The channel's gap, which the barrier for electrons subtracts, is unchecked, as are the density, the permittivity and the bonds.", "properties": {}}, "caveats": ["The potential feels no long-range field, and it sets where the ions near the interface end up, and so the interface's dipole. Melting eight pairs again in r²SCAN moved their mean barriers by up to 0.7 eV, and the standard errors leave that out.", "A stack has a gap if r²SCAN gives it over 0.3 eV at its one k-point. The others are averaged in, and the mean is unsound if they are the majority.", "By our own rule, a cell is partly crystallised if its cations' strongest Bragg peak is over half a perfect crystal's. Glassy ones have 0.15 to 0.4 of it, and some lie between.", "The hybrid's gaps of these glasses can miss those of real films by about 2 eV either way. Silica's is 9.9 eV against a measured 8.9 (Afanas'ev and Stesmans, 2000)."], "this_stack": {"electron_barrier_ev": 1.313, "hole_barrier_ev": 2.502, "r2scan_gap_at_one_k_point_ev": 2.055}, "mean_of_all_stacks": {"electron_barrier_ev": 1.131, "hole_barrier_ev": 2.682, "percent_with_a_gap": 70.0}, "partly_crystallised": false, "strongest_bragg_peak_of_the_cations": 0.173, "mean_atom_of_the_channel_faces": {"bonds_to_insulator_anions": 2.312, "bonds_to_insulator_cations": 0.312, "bonds_along_the_face": 0.0, "share_with_under_four_bonds": 0.0}, "largest_force_left_ev_angstrom": 0.096, "quench_ps": 14.7, "structure_from_learned_potential": {"lattice_angstrom": [[11.355, 0.0, 0.0], [0.0, 11.355, 0.0], [0.0, 0.0, 35.712]], "sites_fractional": [["Ga", 0.9965, 0.9841, 0.3918], ["In", 0.25, 0.2675, 0.3956], ["Ga", 0.9644, 0.4687, 0.394], ["In", 0.2668, 0.7865, 0.4007], ["Ga", 0.4956, 0.0183, 0.391], ["In", 0.7452, 0.2302, 0.3881], ["Ga", 0.5564, 0.5259, 0.403], ["In", 0.7527, 0.7756, 0.4081], ["P", 0.1058, 0.3752, 0.3556], ["P", 0.3733, 0.1338, 0.3539], ["P", 0.1196, 0.8667, 0.3542], ["P", 0.3966, 0.6299, 0.3671], ["P", 0.6182, 0.3795, 0.3565], ["P", 0.8886, 0.1124, 0.3526], ["P", 0.6145, 0.8764, 0.3591], ["P", 0.8752, 0.6322, 0.3616], ["Ga", 0.0008, 0.2476, 0.3161], ["In", 0.2483, 0.9989, 0.316], ["Ga", 0.9959, 0.7417, 0.3185], ["In", 0.2553, 0.5067, 0.321], ["Ga", 0.4983, 0.2545, 0.3175], ["In", 0.7438, 0.9921, 0.316], ["Ga", 0.5005, 0.7506, 0.32], ["In", 0.7545, 0.5056, 0.3179], ["P", 0.1144, 0.125, 0.2782], ["P", 0.3856, 0.375, 0.2782], ["P", 0.1144, 0.625, 0.2782], ["P", 0.3856, 0.875, 0.2782], ["P", 0.6144, 0.125, 0.2782], ["P", 0.8856, 0.375, 0.2782], ["P", 0.6144, 0.625, 0.2782], ["P", 0.8856, 0.875, 0.2782], ["Ga", 0.0, 0.0, 0.2385], ["In", 0.25, 0.25, 0.2385], ["Ga", 0.0, 0.5, 0.2385], ["In", 0.25, 0.75, 0.2385], ["Ga", 0.5, 0.0, 0.2385], ["In", 0.75, 0.25, 0.2385], ["Ga", 0.5, 0.5, 0.2385], ["In", 0.75, 0.75, 0.2385], ["P", 0.1144, 0.375, 0.1987], ["P", 0.3856, 0.125, 0.1987], ["P", 0.1144, 0.875, 0.1987], ["P", 0.3856, 0.625, 0.1987], ["P", 0.6144, 0.375, 0.1987], ["P", 0.8856, 0.125, 0.1987], ["P", 0.6144, 0.875, 0.1987], ["P", 0.8856, 0.625, 0.1987], ["Ga", 0.0, 0.25, 0.159], ["In", 0.25, 0.0, 0.159], ["Ga", 0.0, 0.75, 0.159], ["In", 0.25, 0.5, 0.159], ["Ga", 0.5, 0.25, 0.159], ["In", 0.75, 0.0, 0.159], ["Ga", 0.5, 0.75, 0.159], ["In", 0.75, 0.5, 0.159], ["P", 0.1144, 0.125, 0.1192], ["P", 0.3856, 0.375, 0.1192], ["P", 0.1144, 0.625, 0.1192], ["P", 0.3856, 0.875, 0.1192], ["P", 0.6144, 0.125, 0.1192], ["P", 0.8856, 0.375, 0.1192], ["P", 0.6144, 0.625, 0.1192], ["P", 0.8856, 0.875, 0.1192], ["Ga", 0.0004, 0.0007, 0.0802], ["In", 0.2533, 0.2518, 0.0788], ["Ga", 0.9987, 0.5003, 0.0805], ["In", 0.2503, 0.7518, 0.0792], ["Ga", 0.4955, 0.0059, 0.0791], ["In", 0.7492, 0.2516, 0.0791], ["Ga", 0.5046, 0.491, 0.0795], ["In", 0.7508, 0.7505, 0.0808], ["P", 0.1095, 0.3754, 0.0408], ["P", 0.394, 0.1369, 0.0366], ["P", 0.1239, 0.8898, 0.0399], ["P", 0.3766, 0.607, 0.0418], ["P", 0.6296, 0.385, 0.0377], ["P", 0.8794, 0.1175, 0.0412], ["P", 0.6188, 0.8822, 0.0426], ["P", 0.8865, 0.6267, 0.042], ["Ga", 0.9814, 0.2553, 0.0042], ["In", 0.2223, 0.0521, 0.9998], ["Ga", 0.0019, 0.7576, 0.0074], ["In", 0.2173, 0.5156, 0.999], ["Ga", 0.5397, 0.243, 0.9974], ["In", 0.7581, 0.989, 0.998], ["Ga", 0.5161, 0.7293, 0.0157], ["In", 0.7613, 0.5185, 0.9951], ["O", 0.6396, 0.4734, 0.8801], ["O", 0.4873, 0.6932, 0.6364], ["Ge", 0.023, 0.4516, 0.7046], ["Ti", 0.6811, 0.5399, 0.482], ["Ti", 0.3551, 0.1801, 0.5251], ["O", 0.2496, 0.6418, 0.6375], ["O", 0.7406, 0.2787, 0.566], ["Ge", 0.3501, 0.7505, 0.6258], ["O", 0.8428, 0.8668, 0.8779], ["Ge", 0.8787, 0.9603, 0.5258], ["Ti", 0.122, 0.6573, 0.9276], ["O", 0.2262, 0.1538, 0.7502], ["O", 0.0414, 0.3071, 0.7221], ["O", 0.6166, 0.4621, 0.5218], ["Ti", 0.6422, 0.6773, 0.6384], ["O", 0.194, 0.0372, 0.835], ["O", 0.9987, 0.9485, 0.4937], ["O", 0.7746, 0.985, 0.9393], ["O", 0.6892, 0.2916, 0.9224], ["Ti", 0.0513, 0.0927, 0.8264], ["O", 0.0436, 0.2409, 0.7999], ["Ge", 0.1325, 0.3818, 0.5474], ["Ti", 0.9898, 0.5432, 0.4811], ["O", 0.6952, 0.7977, 0.6668], ["O", 0.0971, 0.6496, 0.9819], ["O", 0.2034, 0.491, 0.9417], ["Ge", 0.1345, 0.5149, 0.7793], ["O", 0.6646, 0.5394, 0.6633], ["Ti", 0.3655, 0.9606, 0.4705], ["O", 0.6635, 0.0592, 0.6799], ["O", 0.1579, 0.9696, 0.7003], ["O", 0.9925, 0.3404, 0.562], ["O", 0.4321, 0.0181, 0.8319], ["O", 0.6425, 0.1323, 0.9772], ["O", 0.0376, 0.0146, 0.7699], ["O", 0.5327, 0.2309, 0.6332], ["O", 0.4108, 0.3437, 0.4092], ["O", 0.6999, 0.6775, 0.5904], ["O", 0.1646, 0.3841, 0.8613], ["O", 0.0305, 0.9845, 0.9204], ["O", 0.5718, 0.4439, 0.4489], ["Ge", 0.6133, 0.2025, 0.6754], ["O", 0.7637, 0.0334, 0.7924], ["Ge", 0.6993, 0.7588, 0.5489], ["O", 0.2154, 0.2583, 0.5341], ["O", 0.3458, 0.7855, 0.5785], ["O", 0.019, 0.4752, 0.8096], ["Ti", 0.0216, 0.355, 0.8452], ["O", 0.3744, 0.0349, 0.5494], ["O", 0.9098, 0.2001, 0.9323], ["Ti", 0.8739, 0.3084, 0.593], ["O", 0.968, 0.2283, 0.4855], ["O", 0.1915, 0.2404, 0.9203], ["Ti", 0.8412, 0.3478, 0.9271], ["O", 0.7569, 0.0296, 0.5068], ["O", 0.2764, 0.9208, 0.7698], ["O", 0.8637, 0.355, 0.4168], ["O", 0.6724, 0.2572, 0.4857], ["Ti", 0.7651, 0.9353, 0.6792], ["O", 0.6655, 0.6257, 0.4294], ["O", 0.5492, 0.0661, 0.9049], ["O", 0.2222, 0.3893, 0.771], ["O", 0.2546, 0.0723, 0.4851], ["O", 0.0839, 0.1534, 0.9782], ["Ti", 0.2017, 0.6988, 0.8404], ["O", 0.8397, 0.6197, 0.8572], ["O", 0.337, 0.3931, 0.6527], ["O", 0.0418, 0.5225, 0.4355], ["Ge", 0.7435, 0.5774, 0.8924], ["O", 0.0292, 0.1843, 0.8681], ["O", 0.8346, 0.4702, 0.4823], ["Ge", 0.1331, 0.2707, 0.7596], ["O", 0.4367, 0.7873, 0.9736], ["O", 0.5042, 0.029, 0.4801], ["Ti", 0.9123, 0.8805, 0.9268], ["Ti", 0.5055, 0.2889, 0.4446], ["O", 0.9391, 0.9842, 0.8303], ["Ti", 0.668, 0.0478, 0.4644], ["Ge", 0.173, 0.009, 0.7463], ["Ti", 0.8376, 0.2802, 0.4647], ["O", 0.8423, 0.4291, 0.6238], ["O", 0.4093, 0.2541, 0.4804], ["O", 0.6386, 0.9062, 0.8485], ["Ge", 0.0259, 0.8322, 0.4616], ["O", 0.8747, 0.486, 0.7013], ["O", 0.9746, 0.7029, 0.4829], ["Ti", 0.2467, 0.3778, 0.9048], ["O", 0.7998, 0.5166, 0.9358], ["Ge", 0.7752, 0.4359, 0.6677], ["Ti", 0.9617, 0.0427, 0.612], ["Ti", 0.2289, 0.0026, 0.6558], ["Ti", 0.2207, 0.4855, 0.6338], ["O", 0.6895, 0.6781, 0.5066], ["Ti", 0.4248, 0.8832, 0.5475], ["O", 0.464, 0.8293, 0.9043], ["O", 0.9307, 0.8604, 0.4219], ["O", 0.732, 0.2963, 0.683], ["O", 0.8433, 0.9261, 0.7235], ["O", 0.3839, 0.9279, 0.4188], ["Ti", 0.5305, 0.405, 0.915], ["O", 0.5739, 0.1421, 0.4189], ["O", 0.2153, 0.7831, 0.9314], ["O", 0.3763, 0.8356, 0.5013], ["O", 0.7579, 0.1157, 0.8743], ["O", 0.3119, 0.8171, 0.8426], ["O", 0.202, 0.45, 0.5851], ["O", 0.9244, 0.1919, 0.6239], ["O", 0.7944, 0.1453, 0.4392], ["Ti", 0.9023, 0.7602, 0.8429], ["O", 0.1854, 0.6101, 0.8814], ["O", 0.4892, 0.3394, 0.96], ["Ge", 0.3052, 0.9486, 0.8172], ["O", 0.4843, 0.2372, 0.702], ["O", 0.5832, 0.8588, 0.5521], ["Ti", 0.6869, 0.1201, 0.923], ["O", 0.8652, 0.955, 0.6404], ["O", 0.0896, 0.4578, 0.6608], ["O", 0.0781, 0.0682, 0.4262], ["O", 0.9173, 0.389, 0.8831], ["O", 0.1134, 0.0022, 0.6218], ["O", 0.8993, 0.8488, 0.9794], ["O", 0.2284, 0.619, 0.7974], ["O", 0.0815, 0.5575, 0.7351], ["O", 0.0597, 0.7625, 0.835], ["Ti", 0.5118, 0.9517, 0.871], ["O", 0.1017, 0.4842, 0.5121], ["O", 0.8855, 0.3654, 0.9797], ["Ti", 0.6223, 0.3067, 0.5335], ["O", 0.2951, 0.1471, 0.6549], ["Ti", 0.7746, 0.9962, 0.844], ["O", 0.8458, 0.8035, 0.7974], ["O", 0.838, 0.8257, 0.5457], ["O", 0.1747, 0.8252, 0.4498], ["O", 0.4839, 0.5622, 0.9279], ["O", 0.9375, 0.0425, 0.562], ["Ti", 0.3461, 0.8645, 0.9392], ["Ge", 0.4013, 0.2563, 0.6598], ["O", 0.4006, 0.3655, 0.8899], ["O", 0.4801, 0.2505, 0.5484], ["O", 0.3055, 0.0078, 0.9508], ["O", 0.984, 0.7302, 0.9173], ["Ti", 0.5469, 0.6983, 0.937], ["O", 0.6249, 0.6566, 0.9835], ["O", 0.6776, 0.7079, 0.909], ["Ti", 0.1109, 0.1496, 0.4678], ["Ti", 0.0549, 0.1448, 0.9225], ["Ti", 0.8773, 0.9441, 0.773], ["O", 0.6876, 0.9158, 0.4412], ["O", 0.1762, 0.2711, 0.4474], ["O", 0.3309, 0.8831, 0.6492]]}, "structure_after_r2scan": {"lattice_angstrom": [[11.355, 0.0, 0.0], [0.0, 11.355, 0.0], [0.0, 0.0, 35.712]], "sites_fractional": [["Ga", 0.0066, 0.9959, 0.3943], ["In", 0.2313, 0.237, 0.397], ["Ga", 0.9629, 0.4611, 0.395], ["In", 0.267, 0.7855, 0.401], ["Ga", 0.4985, 0.0147, 0.3885], ["In", 0.7424, 0.2234, 0.3874], ["Ga", 0.5547, 0.5231, 0.4008], ["In", 0.7563, 0.7693, 0.4079], ["P", 0.1057, 0.3687, 0.3568], ["P", 0.3731, 0.1299, 0.3527], ["P", 0.1197, 0.8689, 0.3552], ["P", 0.3954, 0.6296, 0.3667], ["P", 0.6156, 0.3756, 0.3559], ["P", 0.8914, 0.112, 0.3526], ["P", 0.6173, 0.8708, 0.359], ["P", 0.8792, 0.6295, 0.3627], ["Ga", 0.9996, 0.2475, 0.3158], ["In", 0.2471, 0.9961, 0.3154], ["Ga", 0.9972, 0.7436, 0.3189], ["In", 0.2536, 0.5033, 0.3219], ["Ga", 0.4964, 0.2529, 0.3169], ["In", 0.7449, 0.9917, 0.3163], ["Ga", 0.4999, 0.7496, 0.3195], ["In", 0.7538, 0.5048, 0.3184], ["P", 0.1144, 0.125, 0.2782], ["P", 0.3856, 0.375, 0.2782], ["P", 0.1144, 0.625, 0.2782], ["P", 0.3856, 0.875, 0.2782], ["P", 0.6144, 0.125, 0.2782], ["P", 0.8856, 0.375, 0.2782], ["P", 0.6144, 0.625, 0.2782], ["P", 0.8856, 0.875, 0.2782], ["Ga", 0.0, 0.0, 0.2385], ["In", 0.25, 0.25, 0.2385], ["Ga", 0.0, 0.5, 0.2385], ["In", 0.25, 0.75, 0.2385], ["Ga", 0.5, 0.0, 0.2385], ["In", 0.75, 0.25, 0.2385], ["Ga", 0.5, 0.5, 0.2385], ["In", 0.75, 0.75, 0.2385], ["P", 0.1144, 0.375, 0.1987], ["P", 0.3856, 0.125, 0.1987], ["P", 0.1144, 0.875, 0.1987], ["P", 0.3856, 0.625, 0.1987], ["P", 0.6144, 0.375, 0.1987], ["P", 0.8856, 0.125, 0.1987], ["P", 0.6144, 0.875, 0.1987], ["P", 0.8856, 0.625, 0.1987], ["Ga", 0.0, 0.25, 0.159], ["In", 0.25, 0.0, 0.159], ["Ga", 0.0, 0.75, 0.159], ["In", 0.25, 0.5, 0.159], ["Ga", 0.5, 0.25, 0.159], ["In", 0.75, 0.0, 0.159], ["Ga", 0.5, 0.75, 0.159], ["In", 0.75, 0.5, 0.159], ["P", 0.1144, 0.125, 0.1192], ["P", 0.3856, 0.375, 0.1192], ["P", 0.1144, 0.625, 0.1192], ["P", 0.3856, 0.875, 0.1192], ["P", 0.6144, 0.125, 0.1192], ["P", 0.8856, 0.375, 0.1192], ["P", 0.6144, 0.625, 0.1192], ["P", 0.8856, 0.875, 0.1192], ["Ga", 0.9993, 0.0022, 0.0805], ["In", 0.2541, 0.2507, 0.0787], ["Ga", 0.9982, 0.5, 0.0806], ["In", 0.2493, 0.7528, 0.0796], ["Ga", 0.4952, 0.0058, 0.0792], ["In", 0.7485, 0.2521, 0.0789], ["Ga", 0.5039, 0.4914, 0.0797], ["In", 0.7505, 0.7505, 0.0803], ["P", 0.1086, 0.3745, 0.041], ["P", 0.3931, 0.1345, 0.0357], ["P", 0.1231, 0.8919, 0.0405], ["P", 0.3757, 0.6075, 0.0425], ["P", 0.6262, 0.3838, 0.0371], ["P", 0.8785, 0.1173, 0.041], ["P", 0.6176, 0.883, 0.0421], ["P", 0.8857, 0.6247, 0.041], ["Ga", 0.9807, 0.2556, 0.004], ["In", 0.2176, 0.053, 0.9995], ["Ga", 0.0022, 0.7598, 0.0081], ["In", 0.2166, 0.5181, 0.0004], ["Ga", 0.5406, 0.2386, 0.9966], ["In", 0.7584, 0.9881, 0.9973], ["Ga", 0.5109, 0.7325, 0.0157], ["In", 0.7559, 0.5168, 0.9946], ["O", 0.6192, 0.4694, 0.8796], ["O", 0.4752, 0.7078, 0.6363], ["Ge", 0.0126, 0.4465, 0.7024], ["Ti", 0.6685, 0.5319, 0.4795], ["Ti", 0.3448, 0.1765, 0.5275], ["O", 0.2557, 0.604, 0.6281], ["O", 0.7052, 0.2659, 0.5572], ["Ge", 0.3353, 0.73, 0.6184], ["O", 0.837, 0.8522, 0.8788], ["Ge", 0.8805, 0.9486, 0.5257], ["Ti", 0.1188, 0.6505, 0.9285], ["O", 0.2027, 0.1467, 0.7432], ["O", 0.0058, 0.3041, 0.7226], ["O", 0.5905, 0.4516, 0.5174], ["Ti", 0.629, 0.6771, 0.6372], ["O", 0.1879, 0.015, 0.8358], ["O", 0.0012, 0.9381, 0.4945], ["O", 0.7703, 0.9768, 0.9385], ["O", 0.6867, 0.2875, 0.9202], ["Ti", 0.0464, 0.0736, 0.8265], ["O", 0.0288, 0.2184, 0.7981], ["Ge", 0.1016, 0.3543, 0.547], ["Ti", 0.9744, 0.5375, 0.4822], ["O", 0.6901, 0.7931, 0.6657], ["O", 0.1088, 0.6631, 0.9827], ["O", 0.1876, 0.4912, 0.9443], ["Ge", 0.1132, 0.4997, 0.7781], ["O", 0.6498, 0.5365, 0.6608], ["Ti", 0.3751, 0.9666, 0.4683], ["O", 0.694, 0.0549, 0.6848], ["O", 0.1609, 0.948, 0.6997], ["O", 0.9676, 0.3009, 0.5628], ["O", 0.4232, 0.0053, 0.8346], ["O", 0.6458, 0.1311, 0.9763], ["O", 0.0382, 0.9897, 0.7704], ["O", 0.5572, 0.2103, 0.634], ["O", 0.3976, 0.3004, 0.4143], ["O", 0.6868, 0.675, 0.5894], ["O", 0.154, 0.3691, 0.8535], ["O", 0.0243, 0.9799, 0.9207], ["O", 0.5631, 0.4332, 0.4446], ["Ge", 0.6338, 0.1929, 0.6778], ["O", 0.7675, 0.0116, 0.7915], ["Ge", 0.6915, 0.7517, 0.547], ["O", 0.1852, 0.2384, 0.5264], ["O", 0.3457, 0.7613, 0.5709], ["O", 0.9945, 0.4561, 0.8064], ["Ti", 0.0087, 0.3377, 0.8427], ["O", 0.3693, 0.026, 0.5461], ["O", 0.8943, 0.1882, 0.9324], ["Ti", 0.8307, 0.2875, 0.5879], ["O", 0.9687, 0.2339, 0.4848], ["O", 0.1606, 0.2603, 0.9185], ["Ti", 0.8375, 0.3439, 0.927], ["O", 0.7648, 0.0293, 0.5072], ["O", 0.2829, 0.9213, 0.769], ["O", 0.8566, 0.3505, 0.4163], ["O", 0.6687, 0.2505, 0.481], ["Ti", 0.7762, 0.9181, 0.6807], ["O", 0.6612, 0.6186, 0.4288], ["O", 0.5487, 0.0706, 0.9052], ["O", 0.1988, 0.3748, 0.7676], ["O", 0.2687, 0.0844, 0.4802], ["O", 0.0788, 0.1518, 0.9772], ["Ti", 0.1981, 0.6749, 0.8422], ["O", 0.8306, 0.6047, 0.8588], ["O", 0.3452, 0.3583, 0.6488], ["O", 0.0341, 0.5086, 0.4383], ["Ge", 0.7264, 0.5694, 0.8923], ["O", 0.0186, 0.1693, 0.8669], ["O", 0.8209, 0.4656, 0.4817], ["Ge", 0.1071, 0.2575, 0.7567], ["O", 0.4228, 0.7842, 0.9739], ["O", 0.5152, 0.029, 0.4775], ["Ti", 0.9084, 0.8744, 0.9274], ["Ti", 0.5114, 0.2728, 0.4447], ["O", 0.939, 0.9606, 0.8312], ["Ti", 0.68, 0.0411, 0.4634], ["Ge", 0.1704, 0.9958, 0.7451], ["Ti", 0.8336, 0.2743, 0.4636], ["O", 0.8093, 0.4146, 0.6171], ["O", 0.441, 0.2525, 0.4899], ["O", 0.6348, 0.8956, 0.8484], ["Ge", 0.0245, 0.8259, 0.4609], ["O", 0.8765, 0.501, 0.6892], ["O", 0.9619, 0.6977, 0.4798], ["Ti", 0.2201, 0.3956, 0.9007], ["O", 0.7846, 0.5092, 0.9352], ["Ge", 0.7642, 0.4358, 0.6633], ["Ti", 0.9466, 0.0425, 0.6139], ["Ti", 0.2186, 0.994, 0.6544], ["Ti", 0.2242, 0.4483, 0.6315], ["O", 0.6779, 0.6658, 0.5062], ["Ti", 0.4204, 0.8726, 0.5435], ["O", 0.4593, 0.833, 0.905], ["O", 0.9366, 0.8689, 0.4215], ["O", 0.7362, 0.3035, 0.6866], ["O", 0.8498, 0.8916, 0.7247], ["O", 0.3856, 0.928, 0.4174], ["Ti", 0.5115, 0.4038, 0.9148], ["O", 0.585, 0.1322, 0.4163], ["O", 0.2155, 0.7741, 0.9221], ["O", 0.3796, 0.8341, 0.4965], ["O", 0.7589, 0.1041, 0.8721], ["O", 0.3085, 0.7924, 0.8387], ["O", 0.185, 0.3989, 0.5853], ["O", 0.8536, 0.17, 0.6214], ["O", 0.8045, 0.1354, 0.4383], ["Ti", 0.8989, 0.7433, 0.8456], ["O", 0.1797, 0.5764, 0.8829], ["O", 0.4858, 0.3325, 0.9591], ["Ge", 0.302, 0.9303, 0.8176], ["O", 0.4986, 0.2201, 0.7021], ["O", 0.5788, 0.8558, 0.5488], ["Ti", 0.6912, 0.1192, 0.9217], ["O", 0.883, 0.9313, 0.6433], ["O", 0.102, 0.4334, 0.663], ["O", 0.0979, 0.0961, 0.4229], ["O", 0.9176, 0.3787, 0.884], ["O", 0.0997, 0.056, 0.6275], ["O", 0.8973, 0.8479, 0.9802], ["O", 0.2094, 0.5982, 0.7984], ["O", 0.0641, 0.5513, 0.7345], ["O", 0.0586, 0.7427, 0.8404], ["Ti", 0.5141, 0.9524, 0.8727], ["O", 0.0704, 0.4734, 0.5178], ["O", 0.8851, 0.3638, 0.9788], ["Ti", 0.581, 0.2981, 0.527], ["O", 0.3273, 0.1084, 0.6553], ["Ti", 0.7727, 0.9801, 0.8437], ["O", 0.8469, 0.7798, 0.7993], ["O", 0.8316, 0.8133, 0.5432], ["O", 0.1729, 0.8173, 0.4498], ["O", 0.4711, 0.5597, 0.9299], ["O", 0.9415, 0.0193, 0.5641], ["Ti", 0.336, 0.8615, 0.9383], ["Ge", 0.4207, 0.2294, 0.6587], ["O", 0.3754, 0.3729, 0.8913], ["O", 0.4464, 0.2542, 0.5565], ["O", 0.2909, 0.0038, 0.9492], ["O", 0.9784, 0.7205, 0.9198], ["Ti", 0.5371, 0.6958, 0.938], ["O", 0.6192, 0.6591, 0.9831], ["O", 0.6625, 0.7018, 0.9076], ["Ti", 0.1215, 0.1732, 0.4705], ["Ti", 0.0429, 0.1434, 0.922], ["Ti", 0.8799, 0.9177, 0.7739], ["O", 0.6984, 0.9043, 0.443], ["O", 0.1782, 0.2952, 0.4503], ["O", 0.2756, 0.8577, 0.6369]]}, "definitions": "The barrier for holes is the channel's valence edge less the insulator's, and that for electrons is the insulator's conduction edge less the channel's. By our own rule, the glass's valence edge passes over one filled level for every 20 anions, which in oxides usually puts it 0.2 to 0.7 eV under the highest, and with nitrogen can put it further. Its conduction edge passes over up to as many empty levels that are spread over fewer than ten atoms.", "run_times": ["r²SCAN and HSE06 on the channel's crystal in our DFT code (8 atoms): 85 s on 16 vCPUs (Intel Xeon).", "melt, quench and vibrations of the glass with PET-MAD, 6 runs (108 atoms): 2,069 to 2,757 s each on 4 vCPUs (AMD EPYC).", "r²SCAN relaxation of the glass in our DFT code, 6 runs (108 atoms): 284 to 808 s each on 16 vCPUs (AMD EPYC, Intel Xeon).", "levels of the glass in our DFT code, once with HSE06 and twice with dielectric-dependent PBE0, 6 runs (108 atoms): 368 to 1,168 s each on 16 vCPUs (AMD EPYC, Intel Xeon).", "melt and quench of the insulator on the channel with PET-MAD, 10 runs (238 atoms): 1,126 to 1,318 s each on 16 vCPUs (AMD EPYC).", "r²SCAN relaxation of the stack in our DFT code, 10 runs (238 atoms): 188 to 605 s each on 16 vCPUs (AMD EPYC, Intel Xeon)."]}